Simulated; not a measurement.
{"formula": "Al5C3N", "space_group": "P6_3mc", "property": "surface energy and band edges", "of": {"face": "(2 1 -3 0)", "termination": "Al3CN, with Al4C4 at 0.36 Å beneath it as cut"}, "method": {"name": "r²SCAN on a slab, with HSE06 for the band edges that are marked so", "program": "dft", "known_error": "In our tests on ten faces, ionisation energies were on average 0.4 eV off in HSE06 and 0.8 in r²SCAN, and up to 1.1 and 1.7 too low (MgO), and seven faces' affinities 0.3 and 0.4 eV off on average, and up to 0.9 and 1.2; the surface energy is untested."}, "notes": ["The cut breaks 12.7 Al–C (1.92 to 2.18 Å) and 3.2 Al–N (2.01 Å) bonds per nm², for the two new faces together.", "The slab is bare and stoichiometric. A learned potential (PET-OMat) chose its cut and starting positions, from which r²SCAN relaxed it, with its middle held. A reconstruction may have been missed.", "The remaining notes are on the crystal's structure and ground state.", "A real form can lie above another if it is made at high pressure or temperature. DFT can also misrank two forms, as r²SCAN puts rutile above anatase, and hcp Co above bcc.", "The gap in r²SCAN is typically 20 to 30% too narrow, by our tests."], "caution": "The crystal's structure or ground state is in some doubt; see the notes after the results.", "values": {"surface_energy_J_per_m2": 1.83, "ionisation_energy_eV": 4.32, "electron_affinity_eV": 3.17, "ionisation_energy_hse06_eV": 4.64, "electron_affinity_hse06_eV": 3.01, "gap_at_face_eV": 1.15, "tensile_surface_stress_averaged_over_directions_N_per_m": 0.5, "outer_atoms_move_out_from_slab_middle_A": {"Al": {"least": -0.41, "greatest": 0.12}, "C": 0.19, "N": -0.35}}, "structure": {"cell": {"a": 3.289, "c": 21.682}, "sites": [["Al", "2a", 0, 0, 0], ["Al", "2a", 0, 0, 0.1883], ["Al", "2b", "1/3", "2/3", 0.0846], ["Al", "2b", "1/3", "2/3", 0.3028], ["Al", "2b", "1/3", "2/3", 0.8946], ["C", "2a", 0, 0, 0.0985], ["C", "2a", 0, 0, 0.3455], ["C", "2b", "1/3", "2/3", 0.9817], ["N", "2b", "1/3", "2/3", 0.218]], "relaxed_in": "r²SCAN", "starting_structure": "a measured one from the Crystallography Open Database", "slab": {"atoms": 270, "thickness_A": 16.1, "surface_cell": {"a": 8.7, "b": 21.68, "gamma": 90.0}}}, "ground_state": {"method": "r²SCAN", "program": "dft", "energy_above_hull_meV_per_atom": 54, "magnetic_order": "none"}, "notes_on_the_results": {"notes": ["The remaining notes are on the crystal's structure and ground state.", "Another structure of this formula, one from the Materials Project in space group P6_3/mmc, lies 8 meV per atom below the crystal."]}, "run_times": {"this_property": ["The learned potential PET-OMat, first guess at the structure, which DFT may not use (18 atoms): 12 s on 4 vCPUs (AMD EPYC).", "The learned potential PET-OMat, screening and relaxations of candidate slabs, 6 runs: from 10 s (at most 128 atoms) to 3.5 min (at most 128 atoms, 11 faces) on 16 vCPUs, summing to 12 min.", "r²SCAN single point, 6 runs: from 3 s (18 atoms, 98 k-points) to 66 s (72 atoms, 4 k-points, cell with vacuum) on 4 vCPUs, summing to 2.1 min.", "r²SCAN single point, 10 runs: from 7 s (18 atoms, 867 k-points) to 4.2 min (270 atoms, 3 k-points, cell with vacuum) on 16 vCPUs, summing to 15 min.", "r²SCAN relaxation in a fixed cell, 6 runs (cell with vacuum): from 51 s (72 atoms, 5 k-points, 5 steps) to 29 min (270 atoms, 2 k-points, 5 steps) on 16 vCPUs, summing to 45 min.", "r²SCAN single point with band energies, 3 runs (cell with vacuum): from 4.2 min (108 atoms, 7 k-points, bands at 16 k-points) to 23 min (270 atoms, 3 k-points, bands at 10 k-points) on 16 vCPUs, summing to 36 min.", "r²SCAN single point with band energies, 2 runs (18 atoms, bands at 1 k-point): 3 s (49 k-points) and 5 s (128 k-points) on 4 vCPUs (AMD EPYC).", "HSE06 single point, 3 runs: from 35 s (18 atoms, 128 k-points) to 50 min (126 atoms, 3 k-points, cell with vacuum) on 16 vCPUs (Intel Xeon), summing to 62 min.", "HSE06 single point (180 atoms, 2 k-points, cell with vacuum): 1.8 h on 32 vCPUs (Intel Xeon).", "Together these used 104 vCPU-hours.", "These runs were for 4 cuts of its faces together."]}}